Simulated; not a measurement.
{"formula": "NaSn4(PO4)3", "space_group": "R3c", "property": "Bader charges", "method": {"name": "r²SCAN, with Bader's analysis of the density", "program": "our DFT code", "known_error": "In our tests on over 100 crystals, our DFT code's and VASP's mean charges of an element differed by 0.01 e in the median, and by about 0.3 e at most, in perchlorates, where our DFT code's match a calculation with all the electrons."}, "notes": ["A Bader charge is not an oxidation state: in a salt it's usually smaller, and in an alloy it also counts how the atoms share the space.", "Our own script averages the atoms' charges, and gives any maximum of the density on a bond between two like atoms of a non-metal or metalloid to those atoms.", "The values leave out spin–orbit coupling.", "The remaining notes are on the crystal's structure and ground state.", "The gap in r²SCAN is typically 20 to 30% too narrow, by our tests."], "structure": {"cell": {"a": 9.649, "c": 24.315}, "sites": [["Na", "6a", 0, 0, 0.0028], ["Sn", "6a", 0, 0, 0.1489], ["Sn", "18b", 0.1382, 0.406, 0.4479], ["P", "18b", 0.005, 0.4553, 0.2421], ["O", "18b", 0.0228, 0.4821, 0.6865], ["O", "18b", 0.0453, 0.4371, 0.5662], ["O", "18b", 0.1491, 0.4019, 0.1183], ["O", "18b", 0.1718, 0.4901, 0.2612]], "relaxed_in": "r²SCAN", "starting_structure": "a measured one from the Crystallography Open Database"}, "values": {"mean_charges_e": {"Na": 0.92, "Sn": 1.46, "P": 3.88, "O": -1.53}, "mean_basin_volumes_Å3": {"Na": 9.2, "Sn": 26.3, "P": 2.8, "O": 16.8}}, "ground_state": {"method": "r²SCAN", "program": "our DFT code", "energy_above_hull_meV_per_atom": 0, "magnetic_order": "none"}, "run_times": {"this_property": ["Our DFT code, r²SCAN single point with Bader charges (40 atoms, 4×4×4 k-mesh): 39 s on 16 vCPUs (AMD EPYC)."]}}